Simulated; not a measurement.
{"formula": "CuScHfS4", "space_group": "Imma", "property": "point defect", "of": {"defect": "V on Hf's site"}, "method": {"name": "r²SCAN supercell at one k-point, searched from several starting structures in PBEsol, corrected for its size, and set against HSE06's band edges", "program": "VASP 6.6.1, with our DFT code for the band edges and the permittivity, our DFT code for the search for higher spins, and pydefect 0.10.1 for the correction", "known_error": "Twenty-nine levels of Ti to Cu, nearly all in tetrahedral semiconductors, were 0.2 eV from measured ones on average, but both in gaps of over 3.5 eV were 0.8 too high; formation energies were 0.5 eV off for Schottky and Frenkel pairs, nearly all in halides, and a like calculation of neutral oxygen vacancies was 0.8 eV off."}, "notes": ["Charges from +1 to −3 were calculated, in a supercell of 56 atoms whose images lie 10.4 Å apart. There, at one mean-value k-point, away from Γ, VASP relaxed 27 defect structures with PBEsol, and then, with r²SCAN, the best at each charge that the defect held. A relaxation stops, often at its first step in the second functional, once it is predicted to gain under 4 meV more in the first or 8 meV in the second, and that gain is counted. One that runs out of steps may have up to 50 meV left. The size correction (after Kumagai and Oba) uses a static permittivity of 18 to 27 by axis, from our DFT code's perturbation theory with r²SCAN. That functional gives this crystal a direct gap of only 0.18 eV, so the permittivity is a rough one, from a coarse k-mesh that avoids the points of high symmetry.", "Where V has a partly filled d or f shell, its levels are less sure, since r²SCAN misplaces such a shell.", "Only the nearest neighbours are listed, so longer bonds may be left out.", "The remaining notes are on the crystal's structure and ground state.", "r²SCAN puts Cu's and Ag's filled d levels too high, so such a compound's gap is typically 0.6 to 1.1 eV too narrow, and can close."], "caution": "Some of these results are doubtful; see the notes after them.", "values": {"host_band_gap_eV": 0.9, "stable_charges": null, "transition_levels": [{"charges": "0/-1", "above_valence_band_eV": null, "below_conduction_band_eV": null}], "formation_energy_with_fermi_level_at_valence_band_top_eV": {"0": null, "-1": 1.13, "-2": 2.22}, "formation_energy_with_fermi_level_in_mid_gap_eV": null, "growth_for_these_energies": {"favours_the_defect": "most", "chemical_potentials_from_elements_at_0_K_eV": {"V": -2.29, "Hf": -4.29}, "in_equilibrium_with": ["solid HfS₂ from the Materials Project", "solid Sc₂S₃ from the Materials Project", "solid V₃S₄ from the Materials Project", "solid Cu₃VS₄ from the Materials Project"]}, "unpaired_electrons": {"0": 1, "-1": 2}}, "structure": {"cell": {"a": 7.343, "b": 7.343, "c": 10.401}, "sites": [["Cu", "4e", 0, 0.25, 0.6202], ["Sc", "4a", 0, 0, 0], ["Hf", "4c", 0.25, 0.25, 0.25], ["S", "8h", 0, 0.0076, 0.2493], ["S", "8i", 0.2442, 0.25, 0.0066]], "relaxed_in": "r²SCAN", "starting_structure": "a calculated one from the Alexandria database"}, "ground_state": {"method": "r²SCAN", "program": "our DFT code", "energy_above_hull_meV_per_atom": 0, "magnetic_order": "none"}, "notes_on_the_results": {"notes": ["Aligned by the mean electrostatic potential, HSE06's valence-band top lies 0.51 eV below r²SCAN's, and its conduction-band bottom 0.19 eV above r²SCAN's, whose gap is 0.20 eV with the supercell's settings. These values leave out spin–orbit coupling, which hardly changes the ground state's gap. Unless it is said below, a deep level stays put while those edges move, so its depth changes by that edge's shift.", "It isn't known whether the defect can turn positive.", "At a charge of 0, with one unpaired electron and 67% of the atoms' spin on one V, it has 6 S at 2.41 to 2.50 Å, where Hf had 6 S at 2.53 to 2.56 Å. At a charge of −1, with two unpaired electrons and 89% of the atoms' spin on one V, it has 6 S at 2.46 to 2.52 Å, where Hf had 6 S at 2.53 to 2.56 Å.", "Where a closed shell's last filled and first empty orbitals lay close in energy and were at least partly localised, our DFT code relaxed it in r²SCAN both without spin and as a triplet. For the charge of +1, where they lay 0.22 eV apart, the triplet puts a hole into the valence band, and so isn't counted as a state of the defect; its total energy is 0.29 eV lower than the closed shell's. With the true, wider gap the defect might hold such a triplet, so the spin at +1 is unsure in r²SCAN. No state with opposed spins and no net moment was sought.", "For the charge of +1 the higher spin is passed over only for how its spread carriers are counted. With the true, wider gap the defect might hold them otherwise than in r²SCAN, and that spin might then be the lower. So the energy at a charge of +1 turns on that, and isn't settled. That leaves the list of stable charges unsettled.", "The following capture's numbers are only for information, and aren't settled, since the energy of one of its two charges isn't. At a charge of −1 the defect can capture a hole from the valence-band top, which frees 0.47 eV. The atoms then move, by 0.9 amu^½ Å in mass-weighted distance, and give 0.11 eV to phonons, so the emission peaks at 0.36 eV. Of that relaxation, 0.08 eV is the correction for the cell's size, mostly for the ions' polarisation beyond it. The motion and its forces are only those within the cell. They relax too little within the cell for the phonons' energy to be told from noise, but by a classical estimate the band is 0.18 eV wide at half its height at 300 K. As it came, that energy is 26 meV, for a Huang–Rhys factor of 4.2, which is only for information. The two states' parabolas cross 0.30 eV up, which is the classical barrier to capture without light. Any error in HSE06's gap passes into these energies. This isn't the light of a transition within V's own d or f shells, which wasn't calculated. With so little relaxation the barrier can't be told from noise either. In our tests in GaN, this method's emission peaks were 0.15 to 0.9 eV too low.", "This method gives each carrier all of its band edge's move from r²SCAN to HSE06, or none of it, though a carrier may really take a part. Carriers that several atoms near the defect share are given none, which may leave the calculated state too low at a charge of +1 and 0. So the energy at a charge of +1 or 0 turns on that, and isn't settled. That leaves the list of stable charges and the level (0/−1) unsettled.", "These numbers aren't settled, and are only for information. The charges that came out stable are 0 and −1. With the Fermi level at the valence-band top, the formation energy came out at 0.74 eV at a charge of +1 and 0.66 eV at 0. Counted from the valence-band top, the runs put the level (0/−1) at 0.47 eV. In mid-gap the formation energy came out at 0.66 eV.", "With the Fermi level at the valence-band top, the formation energy is 5.06 eV at a charge of −3. By these runs that charge is never stable, and in a larger cell the defect may not keep it."]}, "run_times": {"this_property": ["Our DFT code, r²SCAN single point (14 atoms, 3×3×3 k-mesh): 8 s on 4 vCPUs (Intel Xeon).", "Our DFT code, HSE06 single point, 2 runs (14 atoms, 4×4×4 k-mesh): 56 to 70 s each on 16 vCPUs (Intel Xeon).", "Our DFT code, HSE06 single point with band energies (14 atoms, 4×4×4 k-mesh, bands at 4 k-points): 2.4 min on 16 vCPUs (Intel Xeon).", "Our DFT code, r²SCAN single point with band energies (14 atoms, 4×4×4 k-mesh, bands at 4 k-points): 14 s on 4 vCPUs (Intel Xeon).", "Our DFT code, r²SCAN DFPT permittivity and Born charges with their ground state (14 atoms, 3×3×3 k-mesh): 2.5 min on 16 vCPUs (Intel Xeon).", "Our DFT code, r²SCAN DFPT Γ-point phonons with their ground state (14 atoms, 3×3×3 k-mesh): 11 min on 16 vCPUs (Intel Xeon).", "pydefect, finite-size charge corrections, 30 runs: 1 to 3 s each on 4 vCPUs, summing to 64 s.", "Our DFT code, r²SCAN relaxation of a supercell's atoms, to compare its spins, 2 runs (56 atoms, 1 k-point): 72 s (2 steps) and 4.9 min (spin-polarised, 3 steps) on 4 vCPUs (Intel Xeon).", "Its runs, timed or not, include those on the perfect crystal, and any on an element, but not those behind its hull of competing phases."]}}